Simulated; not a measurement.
{"formula": "Y4N2S3", "space_group": "C2/c", "property": "relaxed structure and formation energy", "method": {"name": "r²SCAN", "program": "dft", "known_error": "On compounds other than oxides and halides in our tests, it missed measured formation enthalpies by 0.06 eV per atom and volumes by 1.6% on average. Its competing phases and elements may have used any of our builds. Put on one zero, their energies agreed within 0.13 meV per atom in nine of ten, but about one magnetic run in fifty ended in another state."}, "notes": ["A learned potential took the relaxation's first steps, and DFT finished it. No distortion of lower symmetry was looked for, except any that an order of spins or orbitals brings, so the crystal may be unstable against one.", "The hull is built from a list of measured and predicted phases of these elements, in the same method. Most of those were relaxed by a learned potential and then loosely by DFT, which in a few left the potential's cell as it was.", "In our tests the cohesive energies of 22 transition metals missed by 0.4 eV per atom on average, and a compound carries its elements' errors in proportion.", "A label such as Y1 counts that element's sites, in the structure's order.", "The formation energy is relative to hcp Y (ferromagnetic in r²SCAN, unlike the real metal; the moments lower that metal by about 40 meV per Y atom), N₂ molecules and orthorhombic S₈.", "The gap in r²SCAN is typically 20 to 30% too narrow, by our tests."], "structure": {"cell": {"a": 17.282, "b": 9.514, "c": 12.332, "beta": 134.98}, "sites": [["Y", "8f", 0.0916, 0.2045, 0.6828], ["Y", "8f", 0.1186, 0.192, 0.2451], ["Y", "8f", 0.1359, 0.4449, 0.0296], ["Y", "8f", 0.1759, 0.0424, 0.0644], ["N", "8f", 0.0836, 0.2297, 0.0377], ["N", "8f", 0.1907, 0.0093, 0.7535], ["S", "4c", 0.25, 0.25, 0], ["S", "4e", 0, 0.9755, 0.25], ["S", "8f", 0.0983, 0.4968, 0.7228], ["S", "8f", 0.141, 0.2496, 0.5065]], "relaxed_in": "r²SCAN", "before_relaxation": {"source": "a guess, made by putting other elements into another crystal's structure, and relaxing or resizing it with learned potentials", "space_group": "C2/c", "cell": {"a": 17.276, "b": 9.534, "c": 12.273, "beta": 134.66}, "sites": [["Y", "8f", 0.0915, 0.2035, 0.6817], ["Y", "8f", 0.1196, 0.1919, 0.2466], ["Y", "8f", 0.1358, 0.444, 0.0288], ["Y", "8f", 0.1762, 0.0431, 0.0644], ["N", "8f", 0.0833, 0.2298, 0.0373], ["N", "8f", 0.1919, 0.0093, 0.7557], ["S", "4c", 0.25, 0.25, 0], ["S", "4e", 0, 0.9782, 0.25], ["S", "8f", 0.0983, 0.4972, 0.7229], ["S", "8f", 0.1403, 0.2489, 0.5052]]}}, "values": {"formation_energy_eV_per_atom": -2.195, "energy_above_hull_meV_per_atom": 44, "cohesive_energy_eV_per_atom": 6.08, "band_gap_eV": 1.98, "gap_is_direct": true, "least_direct_gap_eV": 1.98, "density_g_per_cm3": 4.44, "volume_Å3_per_atom": 19.92, "magnetic_order": "none", "dimensions_of_bonding": 3, "is_polar": false, "nearest_neighbours_Å": {"Y–N": 2.2, "Y–S": 2.76}, "neighbours": {"Y1": "2 N at 2.23 and 2.24 Å (125° apart) and 4 S at 2.80 to 2.87 Å [distorted YN₂S₄ trigonal prism]", "Y2": "2 N at 2.20 and 2.25 Å (83° apart) and 5 S at 2.94 to 3.22 Å", "Y3": "2 N at 2.23 and 2.27 Å (111° apart) and 5 S (4 at 2.91 to 2.93 and 1 at 3.39 Å)", "Y4": "2 N at 2.21 and 2.26 Å (83° apart) and 4 S (2 at 2.76, 1 at 2.79 and 1 at 2.83 Å) [YN₂S₄ trigonal prism]", "N1 and N2": "4 Y at 2.20 to 2.27 Å", "S1 and S2": "6 Y at 2.76 to 2.94 Å", "S3": "6 Y (5 at 2.79 to 2.97 and 1 at 3.39 Å)", "S4": "6 Y at 2.83 to 3.22 Å"}, "shortest_distances_of_other_pairs_Å": {"Y–Y": 3.33}, "lowest_mixture_of_other_formulas": [{"formula": "Y3NS3", "space_group": "Pnma", "share_of_atoms": 0.778, "formation_energy_eV_per_atom": -2.291, "structure_is_by_analogy": true}, {"formula": "YN", "space_group": "Fm-3m", "share_of_atoms": 0.222, "formation_energy_eV_per_atom": -1.959, "structure_is_from": "the Materials Project"}], "energy_above_that_mixture_meV_per_atom": 22}, "notes_on_the_results": {"notes": ["Through its 2 N and 4 to 5 S, each Y shares a face with 0 to 1 Y, edges with 10 to 13 Y, and corners with 4 to 6 Y.", "The crystal lies 44 meV per atom above another structure of this formula, one from the Materials Project in space group C2/m. That structure has a formation energy of −2.239 eV per atom and 21.3 Å³ per atom, and is listed with 9 atoms in its primitive cell. On its own mesh of k-points, that structure's gap is 1.8 eV in r²SCAN.", "The relaxed crystal is itself among the listed phases, one built by analogy with a form of Pr₄N₂S₃.", "No moments survive from a start with parallel spins.", "The band gap is direct, at a point near k = (0, 0.72, 0). Here k is in the reciprocal axes of the conventional cell."]}, "run_times": {"relaxation_and_ground_state": ["The learned potential PET-MAD, first guess at the structure, which DFT may not use (36 atoms): 11 s on 4 vCPUs (AMD EPYC).", "r²SCAN single point, 2 runs (36 atoms): 18 s (16 k-points, spin-polarised) and 26 s (72 k-points) on 16 vCPUs (Intel Xeon).", "r²SCAN relaxation (36 atoms, 16 k-points, 5 steps): 19 s on 16 vCPUs (Intel Xeon).", "r²SCAN single point with band energies, 2 runs (36 atoms, 16 k-points): 18 s (bands at 15 k-points) and 39 s (bands at 47 k-points) on 16 vCPUs (Intel Xeon).", "Together these used 33 vCPU-minutes."]}}